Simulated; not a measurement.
{"formula": "Lu2(CN2)3", "space_group": "R32", "property": "large polarons", "method": {"name": "r²SCAN, by Fröhlich's model and Feynman's solution of it, from the band masses, the Born charges and the vibrations at Γ", "program": "dft", "known_error": "In our tests on six simple semiconductors and halides, the electrons' coupling lay within 20% of the value that follows from measurements in five (listed by Devreese, arXiv:cond-mat/0004497) and was half of it in CuCl (whose measured phonon we took from memory), and holes, edges of d or f bands and compounds of Pb, Bi or Po weren't tested."}, "notes": ["Masses are in electron masses, at the polar phonons' energy from each band edge, and α is the Fröhlich coupling. The model leaves out short-range forces, which can trap a carrier whatever its α.", "Here k is in the reciprocal vectors of the cell that is given.", "The remaining notes are on the crystal's structure and ground state.", "A real form can lie above another if it is made at high pressure or temperature. DFT can also misrank two forms, as r²SCAN puts rutile above anatase, and hcp Co above bcc.", "The gap in r²SCAN is typically 20 to 30% too narrow, by our tests."], "structure": {"cell": {"a": 6.223, "c": 14.921}, "sites": [["Lu", "6c", 0, 0, 0.173], ["C", "9d", 0.2865, 0, 0], ["N", "18f", 0.0059, 0.4287, 0.5915]], "relaxed_in": "r²SCAN", "starting_structure": "a calculated one from the Materials Project"}, "values": {"electron_frohlich_coupling": 3.64, "electron_polaron_binding_meV": 219, "electron_polaron_mass_m_e": null, "hole_frohlich_coupling": 2.81, "hole_polaron_binding_meV": 166, "hole_polaron_mass_m_e": 2.2, "mean_longitudinal_polar_phonon_meV": 58}, "ground_state": {"method": "r²SCAN", "program": "dft", "energy_above_hull_meV_per_atom": 47, "magnetic_order": "none"}, "notes_on_the_results": {"notes": ["ε∞ is 3.65 and ε₀ is 8.55, and 1/ε∞ − 1/ε₀, as a mean over directions, is 0.151. The longitudinal polar modes that screen most lie between 35 and 268 meV. One mean stands for them only roughly.", "Electrons, at a point near k = (0.33, 0, 0.33): the conductivity mass is 1.8, and α uses ⟨√m⟩² = 2.1. Summed over the polar modes, α is 3.64, and with a mean phonon of 57 meV the length √(ħ/2mω) is 5.6 Å. The polaron is bound by 219 meV, and its mass is 5.7. With the band's anisotropy, the coupling adds to the polaron's mass, to first order, as α = 4.93 would in a round band. By direction and band, the masses run from about 0.66 to 11 or more, so one mass stands for them only roughly. So heavy a carrier, with so short a length, may really be a small polaron, which this model doesn't describe. The band is no ellipsoid, and by a rough estimate its warping could change the polaron's mass by over a fifth. So the polaron's mass counts as no value. Another valley at the zone-boundary point k = (0, 0.5, 1), 0.15 eV further from the gap, is left out.", "Holes, at a point near k = (0, 0, 0.32): the conductivity mass is 1.1, and α uses ⟨√m⟩² = 1.2. Summed over the polar modes, α is 2.81, and with a mean phonon of 57 meV the length √(ħ/2mω) is 7.3 Å. The polaron is bound by 166 meV, and its mass is 2.2. With the band's anisotropy, the coupling adds to the polaron's mass, to first order, as α = 3.51 would in a round band. By direction and band, the masses run from about 0.46 to 2.6 or more, so one mass stands for them only roughly.", "Each band within 0.12 eV of an edge is calculated out to 0.4 Å⁻¹ from it, and interpolated smoothly between the calculated directions. The conductivity mass is from the carriers' mean squared speed in those bands, by Boltzmann's weights. Their kT is set to two fifths of the phonons' energy, so that a parabolic band's current would be carried at that energy.", "For the coupling and the range of masses, a band is taken as a parabola in each direction, which understates α and the polaron's mass where it flattens further out. Where it doesn't reach the phonons' energy, the parabola is fitted where it comes nearest to that, and is rough. In the coupling, a split-off band counts by its Boltzmann factor at 300 K, or is left out if it's over 0.04 eV away and flat in some direction. A polaron's mass is the conductivity mass times the factor that Feynman's whole solution gives for the ellipsoid that best fits its band.", "The remaining notes are on the crystal's structure and ground state.", "The crystal lies 47 meV per atom above another structure of this formula, a measured one (COD 4306067) in space group R-3c."]}, "run_times": {"this_property": ["r²SCAN DFPT Γ-point phonons, permittivity and Born charges with their ground state (11 atoms, 4×4×4 k-mesh, further k-points of its own for the field's response): 28 s on 16 vCPUs (Intel Xeon).", "r²SCAN single point with band energies (11 atoms, 4×4×4 k-mesh, bands at 203 k-points): 13 s on 16 vCPUs (Intel Xeon).", "r²SCAN single point with band energies, 5 runs (11 atoms, 4×4×4 k-mesh): from 4 s (bands at 1 k-point) to 13 s (bands at 71 k-points) on 4 vCPUs (Intel Xeon), summing to 36 s.", "r²SCAN single point with band energies (11 atoms, 4×4×4 k-mesh, bands at 204 k-points): 37 s on 4 vCPUs (Intel Xeon).", "Together these used 16 vCPU-minutes."]}}